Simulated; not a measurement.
{"formula": "LaP3O9", "space_group": "Cc", "property": "band gap", "method": {"name": "HSE06, without phonons or spin–orbit coupling, but for the values that name the coupling", "program": "dft"}, "notes": ["HSE06's band edges were sought on its k-mesh, at points where the ground state's bands lie at or near their edges, and where its own levels pointed to a narrower gap. So a place that symmetry doesn't fix is usually taken from those bands, and is only rough.", "Coordinates of k are in the reciprocal axes of the conventional cell."], "caution": "The crystal's structure or ground state is in some doubt; see the notes after the results.", "structure": {"cell": {"a": 14.829, "b": 6.913, "c": 10.387, "beta": 127.85}, "sites": [["La", "4a", 0, 0.2304, 0], ["P", "4a", 0.1585, 0.4086, 0.8389], ["P", "4a", 0.2568, 0.0953, 0.7739], ["P", "4a", 0.339, 0.3943, 0.6543], ["O", "4a", 0.0865, 0.3095, 0.8738], ["O", "4a", 0.1014, 0.4971, 0.6753], ["O", "4a", 0.1375, 0.0297, 0.645], ["O", "4a", 0.2302, 0.4242, 0.4688], ["O", "4a", 0.258, 0.2649, 0.8799], ["O", "4a", 0.3055, 0.1943, 0.6891], ["O", "4a", 0.3426, 0.0503, 0.3896], ["O", "4a", 0.3483, 0.4498, 0.2611], ["O", "4a", 0.4408, 0.3606, 0.6605]], "relaxed_in": "r²SCAN", "starting_structure": "a guess, made by putting other elements into another crystal's structure, and relaxing or resizing it with learned potentials"}, "values": {"band_gap_eV": 7.48, "gap_type": "indirect", "valence_top_at": "near k = (0.42, 0, 0.25)", "conduction_bottom_at": "Γ", "least_direct_gap_eV": 7.53, "least_direct_gap_at": "Γ", "band_gap_with_spin_orbit_eV": 7.41}, "ground_state": {"method": "r²SCAN", "program": "dft", "energy_above_hull_meV_per_atom": 28, "band_gap_eV": 6.0, "magnetic_order": "none"}, "notes_on_the_results": {"notes": ["The gap with spin–orbit coupling is HSE06's, less the 0.07 eV that the coupling takes from the gap in r²SCAN on this structure.", "The remaining notes are on the crystal's structure and ground state.", "The crystal lies 28 meV per atom above another structure of this formula, a measured one (COD 1530369) in space group C222_1."], "on_the_method": {"known_error": "In our tests on 19 crystals other than halides to which it gave over 6 eV, HSE06 missed the measured gap, mostly an edge of absorption, by 0.65 eV on average, and was usually too narrow."}}, "run_times": {"this_property": ["HSE06 single point with band energies (26 atoms, 16 k-points, bands at 5 k-points): 35 s on 16 vCPUs (AMD EPYC).", "r²SCAN+SOC single point with band energies (26 atoms, 24 k-points, with a search for the band edges over many further k-points): 2.0 min on 16 vCPUs (AMD EPYC).", "Together these used 42 vCPU-minutes.", "Of these, the runs added for a study of the band edges with spin–orbit coupling (methods run: r²SCAN+SOC) used 33 vCPU-minutes.", "A calculation may also rest on runs that weren't added for it."]}}